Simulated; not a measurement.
{"formula": "FeSb2S4", "space_group": "Pnma", "property": "surface energy and band edges", "of": {"face": "(1 0 3)", "termination": "S, with Fe2SbS at 0.24 Å beneath it as cut"}, "method": {"name": "r²SCAN on a slab", "program": "dft", "known_error": "Magnets with a gap are untested, and on ten faces of other crystals ionisation energies were on average 0.8 eV too low in r²SCAN and 0.4 eV off in HSE06, and up to 1.7 and 1.1 too low."}, "notes": ["The slab was started in the crystal's magnetic order, and no other was tried at the face.", "The band edges are the crystal's own, and leave out the face's states in the gap.", "The moments are sizes, for each element's outermost atoms, however deep those lie. Each is within a sphere whose radius is about 0.4 of its atom's shortest bond, so a change in that bond at the face changes the value by that alone.", "The slab's atoms weren't shaken in DFT, so any distortion that orders the orbitals at the face may have been missed. In our tests with a U on six faces whose ions have a choice of orbitals, shaking lowered two surface energies, by 12 and 23%.", "The slab is bare and stoichiometric. A learned potential (PET-OMat) chose its cut and starting positions, from which r²SCAN relaxed it, with its middle held. A reconstruction may have been missed.", "The values leave out spin–orbit coupling.", "The remaining notes are on the crystal's structure and ground state.", "r²SCAN can choose the wrong magnetic order, or give one to a crystal that really has none."], "caution": "Some of these results are doubtful; see the notes after them.", "values": {"surface_energy_J_per_m2": 0.26, "ionisation_energy_eV": 4.84, "electron_affinity_eV": 4.21, "gap_at_face_eV": 0.16, "filled_surface_states_above_valence_top_eV": 0.22, "empty_surface_states_below_conduction_bottom_eV": 0.25, "tensile_surface_stress_averaged_over_directions_N_per_m": 0.1, "outer_atoms_move_out_from_slab_middle_A": {"S": 0.17}, "moment_within_spheres_of_topmost_atoms_μB": {"Fe": {"least": 3.05, "greatest": 3.36}}, "their_moment_within_spheres_in_the_crystal_μB": {"Fe": 3.37}}, "structure": {"cell": {"a": 11.589, "b": 3.753, "c": 14.387}, "sites": [["Fe", "4c", 0.1818, 0.25, 0.1656], ["Sb", "4c", 0.0386, 0.25, 0.6183], ["Sb", "4c", 0.3576, 0.25, 0.4392], ["S", "4c", 0.0737, 0.25, 0.3077], ["S", "4c", 0.201, 0.25, 0.7257], ["S", "4c", 0.2711, 0.25, 0.0081], ["S", "4c", 0.4506, 0.25, 0.5951]], "relaxed_in": "r²SCAN", "starting_structure": "a measured one from the Crystallography Open Database", "slab": {"atoms": 280, "thickness_A": 22.2, "surface_cell": {"a": 7.51, "b": 37.63, "gamma": 90.0}}}, "ground_state": {"method": "r²SCAN", "program": "dft", "energy_above_hull_meV_per_atom": 37, "magnetic_order": "antiferromagnetic"}, "notes_on_the_results": {"notes": ["Relaxing forms new Sb–S bonds of 2.45 Å in place of severed ones.", "It moves Fe atoms by up to 1.4 Å, so the values are of a face that has rearranged, and may no longer end as it was cut.", "HSE06 wasn't run on this slab, and so gives no band edges, but it gives the crystal a gap of 1.75 eV.", "The cut breaks 5.7 Fe–S (2.40 to 2.64 Å) bonds per nm², besides 2.8 Sb–S (3.30 Å) contacts, for the two new faces together.", "The remaining notes are on the crystal's structure and ground state.", "Without a U, the gap in r²SCAN of a compound with moments on an open d shell can be several times too narrow."]}, "run_times": {"this_property": ["The learned potential PET-OMat, first guess at the structure, which DFT may not use (56 atoms): 8 s on 4 vCPUs (AMD EPYC).", "The learned potential PET-OMat, screening and relaxations of candidate slabs, 6 runs: from 8 s (at most 96 atoms) to 11 min (at most 200 atoms, 10 faces) on 16 vCPUs (AMD EPYC), summing to 21 min.", "r²SCAN relaxation in a fixed cell, 5 runs (spin-polarised, cell with vacuum): from 88 s (56 atoms, 6 k-points, 10 steps) to 13 min (168 atoms, 3 k-points, 11 steps) on 16 vCPUs (AMD EPYC), summing to 30 min.", "r²SCAN relaxation in a fixed cell (280 atoms, 3 k-points, spin-polarised, cell with vacuum, 8 steps): 16 min on 32 vCPUs (AMD EPYC).", "r²SCAN single point, 10 runs (spin-polarised): from 51 s (56 atoms, 36 k-points) to 8.7 min (168 atoms, 4 k-points, cell with vacuum) on 16 vCPUs (AMD EPYC), summing to 34 min.", "r²SCAN single point (280 atoms, 4 k-points, spin-polarised, cell with vacuum): 6.9 min on 32 vCPUs (AMD EPYC).", "r²SCAN single point with band energies, 4 runs (spin-polarised): from 20 s (56 atoms, 8 k-points, bands at 1 k-point) to 17 min (168 atoms, 8 k-points, bands at 11 k-points, cell with vacuum) on 16 vCPUs (AMD EPYC), summing to 26 min.", "r²SCAN single point with band energies (280 atoms, 4 k-points, bands at 11 k-points, spin-polarised, cell with vacuum): 12 min on 32 vCPUs (AMD EPYC).", "HSE06 single point with band energies (56 atoms, 4 k-points, bands at 2 k-points, spin-polarised): 2.0 min on 32 vCPUs (AMD EPYC).", "HSE06 single point (56 atoms, 6 k-points, spin-polarised, cell with vacuum): 11 min on 16 vCPUs (AMD EPYC).", "HSE06 single point (112 atoms, 3 k-points, spin-polarised, cell with vacuum): 19 min on 32 vCPUs (AMD EPYC).", "Together these used 62 vCPU-hours.", "These runs were for 3 cuts of its faces together."]}}